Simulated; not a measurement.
{"formula": "ZnCoGeO4", "space_group": "P4_122", "property": "electric field gradients and quadrupole couplings", "method": {"name": "r²SCAN+U (U = 2.3 eV on Co)", "program": "dft", "known_error": "In our tests on 74 crystals, none a known magnet or with a U, 83 quadrupole couplings lay typically 10% from the measured ones, but small ones can be far off, and in four salts with nearly degenerate d orbitals Fe's Mössbauer splittings were mostly 1.6 to 3 times too large."}, "notes": ["The gradients are for atoms at rest. Vzz is the tensor's principal value of largest size. A coupling is the size of eQVzz/h, for the isotope's tabulated quadrupole moment Q (Stone, IAEA, INDC(NDS)-0833, 2021). A site's number counts its element's sites in the structure's order.", "The gradients are those of the magnetic state, whose order, uneven filling of the orbitals or slight distortion can give a site a gradient or an asymmetry that the structure's symmetry forbids. Where it makes a site's atoms differ, the largest is given. An NQR line leaves out the hyperfine field of that order, which would split it.", "The remaining notes are on the crystal's structure and ground state.", "In our tests on oxides, the gap in r²SCAN with a U missed measured ones by 0.5 eV on average, and was about as often too wide as too narrow.", "r²SCAN+U can choose the wrong magnetic order, or give one to a crystal that really has none."], "caution": "Some of these results are doubtful; see the notes after them.", "structure": {"cell": {"a": 5.949, "c": 8.215}, "sites": [["Zn", "4c", 0.2511, 0.2511, 0.375], ["Co", "4a", 0, 0.2462, 0], ["Ge", "4b", 0.5, 0.2477, 0], ["O", "8d", 0.0321, 0.2724, 0.7473], ["O", "8d", 0.2709, 0.4794, 0.982]], "relaxed_in": "r²SCAN+U (U = 2.3 eV on Co)", "starting_structure": "a calculated one from the Open Quantum Materials Database"}, "values": {"sites": {"Zn": {"Vzz_1e21_V_per_m2": 2.39, "asymmetry": 0.91, "isotope": "67Zn", "quadrupole_coupling_size_MHz": 7.05, "highest_NQR_line_MHz": 1.89}, "Co": {"Vzz_1e21_V_per_m2": -11.5, "asymmetry": 0.15, "Vzz_axis": "at right angles to c", "isotope": "59Co", "quadrupole_coupling_size_MHz": 117, "highest_NQR_line_MHz": 24.9}, "Ge": {"Vzz_1e21_V_per_m2": 1.7, "asymmetry": 0.38, "isotope": "73Ge", "quadrupole_coupling_size_MHz": 8.08, "highest_NQR_line_MHz": 1.33}, "O1": {"Vzz_1e21_V_per_m2": 6.28, "asymmetry": 0.5, "isotope": "17O", "quadrupole_coupling_size_MHz": 3.89, "highest_NQR_line_MHz": 1.12}, "O2": {"Vzz_1e21_V_per_m2": -5.69, "asymmetry": 0.34, "isotope": "17O", "quadrupole_coupling_size_MHz": 3.52, "highest_NQR_line_MHz": 1.03}}}, "ground_state": {"method": "r²SCAN+U", "program": "dft", "energy_above_hull_meV_per_atom": 0, "magnetic_order": "antiferromagnetic"}, "notes_on_the_results": {"notes": ["By Löwdin's projections, Co's d orbitals hold 7.26 electrons, and dxy + dx²−y² − (dxz + dyz)/2 − dz² is −0.38, with z along the axis of Vzz. These counts move charge from anions to cations, so they compare only between sites with like neighbours, and to about 0.03 electron. A positive imbalance makes Vzz more positive, but uneven p orbitals, which aren't counted, often outweigh it.", "Where the asymmetry is near 1, Vzz's sign and axis say little.", "The remaining notes are on the crystal's structure and ground state.", "The electrons with a U may settle in several states, and this is the lowest that a search found in this cell."]}, "run_times": {"this_property": ["r²SCAN+U single point with electric field gradients (56 atoms, 96 k-points, spin-polarised): 95 s on 16 vCPUs (AMD EPYC).", "r²SCAN+U single point (56 atoms, 96 k-points, spin-polarised): 2.5 min on 16 vCPUs (AMD EPYC).", "Together these used 65 vCPU-minutes."]}}